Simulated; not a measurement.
{"formula": "HgCd3S4", "space_group": "P-43m", "property": "Seebeck coefficient against doping and temperature", "of": {"carriers": "holes"}, "method": {"name": "Boltzmann equation at a constant relaxation time, on r²SCAN's bands with spin–orbit coupling and without rVV10", "program": "The DFT code and BoltzTraP2 26.3.1"}, "notes": ["BoltzTraP2 interpolated the bands from 130 k-points that symmetry leaves distinct, and misses further points near the edges by about 1 meV.", "Each mass is that of one parabolic band with as many holes and the same conductivity or Seebeck coefficient.", "While one sign of carrier conducts, the coefficient depends on how the relaxation time changes with energy, and not on its length. The second set of values has scattering in proportion to the density of states, which in doped crystals missed measurements by more, nearly always falling short, and sometimes had the wrong sign.", "Doping only moves the Fermi level in the static crystal's bands, which is crude at 10²¹ per cm³. Phonon drag and polarons are left out, and whether the crystal can be so doped or so heated isn't calculated.", "The remaining notes are on the crystal's structure and ground state.", "Without spin–orbit coupling, a narrow gap in r²SCAN+rVV10 of a compound of Sb, Te, Hg or Tl can be too wide as well as too narrow."], "caution": "Some of these results are doubtful; see the notes after them.", "values": {"net_doping_per_cm3": [1e+18, 1e+19, 1e+20, 1e+21], "seebeck_coefficient_microvolt_per_K": {"300 K": [597, 399, 208, 64], "600 K": [686, 488, 292, 119], "900 K": [714, 540, 343, 160]}, "seebeck_coefficient_with_scattering_by_density_of_states_microvolt_per_K": {"300 K": [548, 351, 167, 41], "600 K": [637, 440, 246, 82], "900 K": [-37, 476, 294, 116]}, "conductivity_over_relaxation_time_1e18_per_ohm_m_s": {"300 K": [0.032, 0.32, 3.3, 32], "600 K": [0.032, 0.32, 3.2, 31], "900 K": [0.032, 0.32, 3.1, 31]}, "undoped_seebeck_coefficient_microvolt_per_K": {"600 K": -614, "900 K": -381}, "undoped_seebeck_coefficient_with_scattering_by_density_of_states_microvolt_per_K": {"600 K": -866, "900 K": -564}, "undoped_conductivity_over_relaxation_time_1e18_per_ohm_m_s": {"600 K": 0.00018, "900 K": 0.011}, "undoped_carriers_of_each_sign_per_cm3": {"600 K": 830000000000000.0, "900 K": 5.3e+16}, "fermi_level_below_the_valence_band_top_eV": {"300 K": [-0.11, -0.05, 0.02, 0.16], "600 K": [-0.28, -0.16, -0.04, 0.15], "900 K": [-0.47, -0.29, -0.11, 0.12]}, "conductivity_mass_in_electron_masses": {"300 K": [0.87, 0.87, 0.86, 0.88], "600 K": [0.87, 0.87, 0.88, 0.9], "900 K": [0.89, 0.89, 0.9, 0.92]}, "seebeck_mass_in_electron_masses": {"300 K": [2.2, 2.2, 2.2, 2.2], "600 K": [2.2, 2.2, 2.2, 2.2], "900 K": [2.2, 2.2, 2.2, 2.2]}, "highest_power_factor_over_relaxation_time_1e10_W_per_m_K2_s": {"300 K": 16, "600 K": 45, "900 K": 78}, "doping_at_that_power_factor_per_cm3": {"300 K": 3e+20, "600 K": 8e+20, "900 K": 1e+21}, "seebeck_coefficient_at_that_power_factor_microvolt_per_K": {"300 K": 130, "600 K": 136, "900 K": 160}, "gap_of_these_bands_eV": 1.08}, "structure": {"cell": {"a": 5.861}, "sites": [["Hg", "1a", 0, 0, 0], ["Cd", "3c", 0, 0.5, 0.5], ["S", "4e", 0.2518, 0.2518, 0.2518]], "relaxed_in": "r²SCAN+rVV10", "starting_structure": "a calculated one from the Alexandria database"}, "ground_state": {"method": "r²SCAN+rVV10", "program": "dft", "energy_above_hull_meV_per_atom": 15, "magnetic_order": "none"}, "notes_on_the_results": {"notes": ["The undoped crystal's own electrons and holes change the coefficient by 10 μV/K or more up to 10¹⁸ per cm³ at 900 K, and the second set's often at heavier doping and lower temperature too. Those values hang on the gap, and on giving electrons and holes the same relaxation time. r²SCAN usually makes a gap too narrow. HSE06 gives these bands a gap of 1.65 eV.", "The bands have a gap of 1.08 eV, against a gap of 1.09 eV without spin–orbit coupling.", "Within 0.3 eV of their top, the valence bands have maxima at Γ (one valley, shared by 3 bands).", "The undoped values hang on the gap, and the coefficient above all on the assumption that electrons and holes have the same relaxation time. At 600 and 900 K they hold only for a perfect crystal, since a real one's defects can outnumber so few carriers. At 600 K the coefficient can be tens of μV/K off, since the sums count no state over 18 kT from the Fermi level. At 300 K the gap is too wide for the sums to give them.", "The highest power factor is sought among the dopings of 10¹⁷ to 10²¹ per cm³ that give the coefficient the carriers' own sign, and leave the Fermi level within 0.5 eV of the gap. At 900 K it is still rising at one of those limits."], "on_the_method": {"known_error": "In our only tests with gaps over 1 eV in r²SCAN, on three oxides and TiCoSb, whose gaps reach 2.2 eV, it fell short of all 14 measured coefficients, typically by a third."}}, "run_times": {"this_property": ["r²SCAN single point, 2 runs (8 atoms): 5 s (54 k-points) and 10 s (256 k-points) on 4 vCPUs (AMD EPYC).", "r²SCAN single point with band energies, 2 runs (8 atoms, 54 k-points): 7 s (bands at 2 k-points) and 8 s (bands at 19 k-points) on 4 vCPUs (AMD EPYC).", "r²SCAN+SOC single point with band energies, 3 runs (8 atoms, 54 k-points): from 13 s (bands at 19 k-points) to 26 s (bands at 62 k-points) on 16 vCPUs (AMD EPYC), summing to 59 s.", "r²SCAN+SOC single point with band energies (8 atoms, 54 k-points, bands at 11 k-points): 23 s on 4 vCPUs (AMD EPYC).", "BoltzTraP2, band interpolation and Boltzmann transport (8 atoms, 18 bands, 130 irreducible k-points): 9 s on 4 vCPUs (AMD EPYC).", "BoltzTraP2, band interpolation and search for valleys (8 atoms, 18 bands, 130 irreducible k-points): 7 s on 4 vCPUs (AMD EPYC).", "Together these used 20 vCPU-minutes."]}}